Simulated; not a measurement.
{"formula": "Ba3AuSi2", "space_group": "P2_1/c", "property": "a calculation that gave no result", "of": {"calculation": "a search for hops in a learned potential", "settings": {"ion": "Ba", "by": "interstitial"}}, "method": {"name": "a search for hops in a learned potential, for the crystal as relaxed in r²SCAN", "program": "UPET 0.3.1, and the DFT code"}, "caution": "The crystal's structure or ground state is in some doubt; see the notes after the results.", "structure": {"cell": {"a": 6.614, "b": 11.223, "c": 11.22, "beta": 107.28}, "sites": [["Ba", "4e", 0.1776, 0.2283, 0.347], ["Ba", "4e", 0.209, 0.6163, 0.9678], ["Ba", "4e", 0.2852, 0.5161, 0.6002], ["Au", "4e", 0.3876, 0.7104, 0.2772], ["Si", "4e", 0.1971, 0.5139, 0.2676], ["Si", "4e", 0.358, 0.1226, 0.6445]], "relaxed_in": "r²SCAN", "starting_structure": "a calculated one from the Alexandria database"}, "ground_state": {"method": "r²SCAN", "program": "dft", "energy_above_hull_meV_per_atom": 83, "magnetic_order": "ferromagnetic", "kind_of_order_is_decided_in_this_method": false}, "notes_on_the_results": {"notes": ["No barrier is given for interstitial Ba, since the search in the learned potential failed to reach the saddle of a hop that may decide the barrier. So DFT had no sound path to calculate. The search ran in the learned potential PET-OMat, in a supercell of 48 atoms that repeats every 11.2 Å, with the crystal's lattice held. The interstitial and its saddles were then relaxed again in a cell of 288 atoms (22.4 Å), whose energies are given. The interstitial can rest in several forms. Form A is at (0.47, 0.85, 0.03), with 2 Au at 3.12 to 3.37 Å, 4 Si at 3.27 to 3.41 Å and 4 Ba at 3.28 to 3.40 Å. Form B, which is 0.01 eV higher, is at (0.30, 0.06, 0.30), with 1 Au at 3.14 Å, 5 Si at 3.24 to 3.75 Å and 4 Ba at 3.26 to 3.69 Å. Form C, which is as low, is a pair of Ba atoms 3.35 Å apart that share one Ba3 site. Form D, which is 0.34 eV higher, is at (0.04, 0.17, 0.06), with 2 Si at 3.20 Å, 5 Ba at 3.29 to 3.53 Å and 3 Au at 3.49 to 3.99 Å. Energies are counted from the interstitial's lowest form. The interstitial's lowest hops are one from form A to form B, in which 2 atoms move together, by 2.31 and 2.26 Å, with its saddle at 0.09 eV; one from form A to form C, in which 2 atoms move together, by 2.29 and 1.23 Å, at 0.11 eV; one from form A to form C, in which 3 atoms move together, by 2.71, 2.24 and 1.15 Å, at 0.29 eV; one from form A to form B, in which 2 atoms move together, by 2.71 and 2.25 Å, at 0.29 eV; one from form C to form B, in which 3 atoms move together, by 3.76, 2.29 and 2.25 Å, at 0.30 eV. Of 53 candidate hops, 23 were followed to a saddle. The search dropped 3 of the 53 beforehand, for lying over about 5 eV halfway or for sliding to another resting place. As the potential relaxes them, without DFT, the hops that it followed to a saddle cross the crystal along b at 0.29 eV, which is at best an upper limit. That figure doesn't count as a value. Halfway along, and roughly relaxed by the potential in the smaller cell, 3 hops whose saddles weren't reached lie at 0.13 eV, 0.14 eV (though its saddle is probably over 0.24) and 0.36 eV. The search broke down there, so that is no result. Every barrier, place, length and energy here, but the perfect crystal's, comes from structures that the learned potential relaxed and DFT didn't. Fixed settings of the search for hops, unless a run says otherwise: BFGS relaxes the defect's forms to 0.015 eV/Å or for 150 steps, whichever comes first. Each hop is first relaxed halfway along, in up to 5 of the roomiest ways past the atoms in between. Only hops that may bear on a barrier, and a few more, get a band, by one of those ways. Another way gets one only if its middle lies below that band's top, so a lower way can be missed. A band starts with 5 to 9 images between its ends, and has springs of 1 eV/Å² and the improved tangent. FIRE moves it to 0.3 eV/Å or for 25 steps, and then, with its top image climbing and looser limits for the others, to 0.04 eV/Å or for 80 steps. A band that passes a resting place is split there. A top image that hasn't settled is then moved on its own, by BFGS. A hop is given up if its ends relax to other places, if over 0.12 eV/Å is left on its top image, or if an atom jumps over 2.2 Å between images. In a larger cell BFGS relaxes each form and saddle to 0.01 eV/Å or for 110 steps, with a saddle kept from moving along its unstable mode, or along its band if none is found. It counts as lost there if its fastest atom's distance to one of its 4 nearest neighbours changes by over 0.3 Å. Any band still running 120 minutes into the search is stopped, and so is any relaxation at 180 minutes. Fixed settings of the denser bands in PET-OMat: up to 12 hops that still have no saddle, and may decide the easiest path or the barrier that was asked for, get such bands from two starts, and keep the lower. Those have 7 to 35 images between their ends, whatever number the run has set, and springs of 5 eV/Å². FIRE moves them whole for up to 250 steps, and only then do their top images climb, by BFGS. They are given up 220 minutes into the search, and in this potential the search's other two limits on time are 180 minutes longer than usual. Within one search, any second potential only recalculates the energies, with no atom moved, and its figures aren't given here.", "The remaining notes are on the crystal's structure and ground state.", "The magnetic order is undecided, since the lowest states are too close to rank with confidence. DFT often gives a metal weak moments that the real one lacks, so this one's may not be real."]}, "run_times": {"this_calculation": ["The learned potential PET-OMat, relaxations and nudged elastic bands for an interstitial's hops, then single points of the smaller cell in MACE-MPA-0 (49 atoms, at least 23 paths, minima and saddles relaxed again with 289 atoms): 24 min on 16 vCPUs (AMD EPYC)."]}}